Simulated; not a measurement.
{"formula": "BaAu5In2", "space_group": "Immm", "property": "orbital make-up of the electronic states", "method": {"name": "r²SCAN, with Löwdin's projections of the states", "program": "our DFT code", "known_error": "In our tests on 61 crystals, our DFT code and VASP agreed within 0.05 eV on a centre and 1 point on a share nine times in ten, but another choice of orbitals often changes a share by 10 to 60% of itself, and typically moves a centre by 0.1 eV, or by 0.3 for an early metal's d and 0.7 for a metal's p."}, "notes": ["Our DFT code projects the states on free atoms' orbitals, made orthogonal by Löwdin's method, and our own script averages over energy, so counts and shares are approximate.", "A shell's centre is the mean energy of the middle 80% of its filled states, over all its element's atoms, and its marks are the means around their 10% and 90% points. Its count includes its share of the bonds, so a formally empty shell has one too.", "Energies are from the Fermi level, and states are counted down to −12 eV, or −17 for Ba 5p, In 5s and In 5p. A shell may have gaps between its marks, so its centre is a mean and needn't be a level. Weight in a distant band can pull a mark far out, and the centre too.", "Densities of states are of both spins, and are converged to about 5%, except beside narrow peaks and in dips. Those at the Fermi level are averaged over about 0.1 eV, so beside a steep edge they take in its tail.", "The rest of the states lies in shells that aren't named, such as most elements' outer s, or in no orbital, as between the atoms. Most metals' empty p shells aren't projected on, so their neighbours' counts and shares take in part of that weight.", "The empty d shell of Ba is projected on for the shares, and not for the counts.", "The d shell of Ba is wide enough to take in part of the neighbours' states, so its weight at the Fermi level can be too high.", "These states are calculated without spin–orbit coupling, which would split Au 5d, Ba 5p and In 5p."], "caution": "The crystal's structure or ground state is in some doubt; see the notes after the results.", "values": {"filled_shells": {"Ba 5p": {"electrons_per_atom": 6.0, "centre_eV": -13.67, "lower_mark_eV": -13.8, "upper_mark_eV": -13.3}, "Au 5d": {"electrons_per_atom": 9.7, "centre_eV": -4.41, "lower_mark_eV": -5.8, "upper_mark_eV": -3.1}, "In 5s": {"electrons_per_atom": 1.5, "centre_eV": -5.59, "lower_mark_eV": -8.2, "upper_mark_eV": -1.2}, "In 5p": {"electrons_per_atom": 2.3, "centre_eV": -3.15, "lower_mark_eV": -6.6, "upper_mark_eV": -0.4}}, "states_at_the_fermi_level_per_eV_per_atom": 0.35, "mean_states_per_eV_per_atom_in_ranges_from_the_fermi_level": {"−1.5 to 0 eV": 0.34, "−0.3 to 0 eV": 0.36, "0 to 0.3 eV": 0.35, "0 to 1.5 eV": 0.37}, "shares_at_the_fermi_level_percent": {"In 5p": 35, "Ba 5d": 17, "Au 5d": 13, "In 5s": 9, "the rest": 27}, "states_at_the_fermi_level_per_eV_per_atom_of_its_element": {"Ba 5d": 0.46, "Au 5d": 0.07, "In 5s": 0.12, "In 5p": 0.49}}, "structure": {"cell": {"a": 4.478, "b": 7.189, "c": 11.696}, "sites": [["Ba", "2a", 0, 0, 0], ["Au", "2d", 0.5, 0, 0.5], ["Au", "8l", 0, 0.1944, 0.3754], ["In", "4j", 0.5, 0, 0.2609]], "relaxed_in": "r²SCAN", "starting_structure": "a calculated one from the Alexandria database"}, "ground_state": {"method": "r²SCAN", "program": "our DFT code", "energy_above_hull_meV_per_atom": 52, "magnetic_order": "none"}, "notes_on_the_results": {"notes": ["Within 1.5 eV of the Fermi level the density of states, per eV and atom and averaged over about 0.1 eV, is highest (0.41) at the lower end of that range. Within 1.5 eV of the Fermi level it is lowest (0.29) at the upper end of that range.", "The remaining notes are on the crystal's structure and ground state.", "The crystal lies 52 meV per atom above another structure of this formula, one built by analogy with a form of BaAu₅Ge₂, in space group Pnma."]}, "run_times": {"this_property": ["Our DFT code, r²SCAN single point with density of states, 2 runs (8 atoms, 9×9×9 k-mesh, 16×16×16 k-mesh for the density of states): 30 to 39 s each on 16 vCPUs (AMD EPYC).", "Of these, the runs added for the analysis of the shells (methods run: r²SCAN) used 8.0 vCPU-minutes.", "Of these, the runs added for the analysis of the Fermi level (methods run: r²SCAN) used 10 vCPU-minutes.", "A calculation may also rest on runs that weren't added for it."]}}